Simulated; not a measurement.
{"formula": "CoPdO2", "space_group": "R-3m", "property": "relaxed structure and ground state", "method": {"name": "PBE+U (U = 3.32 eV on Co)", "program": "dft", "in_general": "The crystal is relaxed with density functional theory in a plane-wave PAW code, using PBE+U, with spin. That is PBE, a GGA functional, with Dudarev's U of 2.4 eV on V, 2.8 eV on Cr, 3.9 eV on Mn, 3.5 eV on Fe, 3.32 eV on Co, 6.2 eV on Ni, 4.38 eV on Mo and 6.2 eV on W. DFT starts from a learned potential's guess (PET-MAD or PET-OMat) where that lies near the starting structure, and from the starting structure too where the guess goes far. A few collinear magnetic orders are tried wherever a moment survives, and the relaxation keeps the starting symmetry unless such an order, or an order of the orbitals, lowers it. All this is at 0 K, for perfectly ordered crystals, without zero-point energy, spin–orbit coupling or long-range dispersion forces. Each U acts on the metal's d orbitals, made orthogonal to its neighbours' orbitals. The values are those that Wang et al. use (2021, Sci. Rep. 11, 15496), but we refitted V's, Cr's and Fe's to measured enthalpies, since theirs act on other orbitals and are too strong on these. With a U the d electrons can settle in several states, so the DFT code searches for the lowest within the cell. Where its orbitals have less symmetry than the crystal, the atoms are free to follow.", "caveats": ["The reference energies of O₂, F₂, Cl₂ and each metal with a U, and most values of U, were fitted to measured formation enthalpies, which may have included this crystal's."]}, "structure": {"cell": {"a": 2.866, "c": 17.835}, "sites": [["Co", "3a", 0, 0, 0], ["Pd", "3b", 0, 0, 0.5], ["O", "6c", 0, 0, 0.3877]], "relaxed_in": "PBE+U (U = 3.32 eV on Co)", "starting_structure": "a calculated one from the Materials Project", "before_relaxation": {"space_group": "R-3m", "cell": {"a": 2.863, "c": 17.873}, "sites": [["Co", "3a", 0, 0, 0], ["Pd", "3b", 0, 0, 0.5], ["O", "6c", 0, 0, 0.3875]]}}, "values": {"volume_Å3_per_atom": 10.57, "density_g_per_cm3": 7.75, "formation_energy_eV_per_atom": -1.019, "band_gap_eV": 0.0, "magnetic_order": "none"}, "notes_on_the_results": {"notes": ["Relaxed CoPdO₂: space group R-3m, 4 atoms in the primitive cell, 10.57 Å³ per atom, 7.75 g/cm³", "Neighbours: Co has 6 O at 1.92 Å [CoO₆ octahedron, angles 83 to 97°]. Pd has 2 O at 2.00 Å (180° apart) and 6 Pd at 2.87 Å. O has 3 Co at 1.92 Å and 1 Pd at 2.00 Å. The shortest Co–Co distance is 2.87 Å and Co–Pd 3.40 Å.", "Formation energy: −1.019 eV per atom, from Co's fitted energy, fcc Pd (space group Fm-3m, ferromagnetic in PBE+U, unlike the real metal) and O₂'s fitted energy.", "Magnetism: no moments.", "This is the lowest state found from 12 collinear starts. On the structure relaxed from parallel spins, rougher runs with fewer k-points give the states these energies in meV per Co, by the share of Co–Co pairs that are opposed: no moments, 0; none at 2.87 Å and all at 6.17 Å (1.9 μB on Co), +668; parallel (1.9 μB on Co), +678; 2/3 at 2.87 Å and 1/3 at 6.17 Å (1.9 μB on Co), +733. With each relaxed and with the full k-points, this state lies 444 meV per Co below parallel spins. The list leaves out further states, from +752 up.", "Occupations of the d shells' natural orbitals, out of 1 for each spin, with U = 3.32 eV on Co: Co, 0.99 × 3, 0.36 × 2 in both spins.", "Band gap (PBE+U): none, so it is a metal. The density of states at the Fermi level, averaged over about 0.1 eV, is 0.14 per eV per atom."]}, "run_times": {"this_calculation": ["PBE+U single point, 16 runs: from 4 s (4 atoms, 400 k-points, spin-polarised, light settings) to 11 s (4 atoms, 256 k-points, spin-polarised) on 4 vCPUs, summing to 2.1 min.", "PBE+U single point (8 atoms, 1,080 k-points, spin-polarised): 20 s on 16 vCPUs (AMD EPYC).", "PBE+U relaxation, 3 runs (4 atoms, spin-polarised): from 11 s (800 k-points, 7 steps) to 16 s (1,323 k-points, 6 steps) on 4 vCPUs, summing to 39 s.", "PBE+U relaxation, 4 runs: from 9 s (4 atoms, 6,125 k-points, 5 steps) to 50 s (4 atoms, 5,324 k-points, spin-polarised, 5 steps) on 16 vCPUs, summing to 93 s.", "PBE+U search for the lowest filling of the orbitals (4 atoms, 50 k-points, spin-polarised, light settings): 25 s on 4 vCPUs (Intel Xeon).", "PBE+U single point, 3 runs (spin-polarised, light settings): from 5 s (4 atoms, 400 k-points) to 8 s (8 atoms, 200 k-points) on 4 vCPUs (Intel Xeon), summing to 20 s.", "PBE+U single point with band energies (4 atoms, 6,125 k-points, bands at 582 k-points): 14 s on 4 vCPUs (AMD EPYC).", "Together these used 45 vCPU-minutes."]}}